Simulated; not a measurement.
{"formula": "Tb3Mn2C6", "space_group": "P6_3/m", "property": "magnetic moments under pressure", "method": {"name": "r²SCAN, from cells of slightly less and more volume with the shape and atoms relaxed, at 0 K", "program": "our DFT code", "known_error": "In our tests of r²SCAN on three strongly magnetic metals, the net moment's fall with pressure was within 12% of the measured one in two of them, but three times too small in YFe₂, and in 29 crystals whose d ln m/d ln V was 1 or more, another meta-GGA found no magnetic order in half, and typically differed by a factor of two in the rest; none of those tests used our PAW files with 4f in the core."}, "notes": ["The remaining notes are on the crystal's structure and ground state.", "Tb is calculated as trivalent, with its 4f electrons held in the core, so their moment and levels are left out. Its PAW file is pslibrary's, regenerated with an added f projector that was set by agreement with VASP.", "r²SCAN can give a metal moments that are too large, or that the real one lacks, and can choose the wrong order."], "values": {"log_moment_slope_with_log_volume": 1.88, "hydrostatic_bulk_modulus_GPa": 142}, "structure": {"cell": {"a": 8.113, "c": 5}, "sites": [["Tb", "6h", 0.3802, 0.0643, 0.25], ["Mn", "2b", 0, 0, 0], ["Mn", "2c", "1/3", "2/3", 0.25], ["C", "6h", 0.035, 0.8063, 0.25], ["C", "6h", 0.1367, 0.7147, 0.25]], "relaxed_in": "r²SCAN", "starting_structure": "a calculated one from the Materials Project"}, "ground_state": {"method": "r²SCAN", "program": "our DFT code", "energy_above_hull_meV_per_atom": 13, "magnetic_order_without_4f_moments": "ferromagnetic"}, "notes_on_the_results": {"notes": ["With 2% less and more volume (steps of 0.02 in ln V), and the shape and atoms relaxed, in the same magnetic order, the pressure changes by +2.98 and −2.68 GPa, which is a bulk modulus of 142 GPa. Each 1% of volume changes a by 0.32% and c by 0.36%.", "The integral of the spin density's size, which is 0.47 μB per atom, changes by −3.72% when squeezed and by +3.82% when stretched, so d ln m/d ln V is 1.88. The net moment changes by −0.064 and +0.073 μB per formula unit."]}, "run_times": {"this_property": ["Our DFT code, r²SCAN relaxation in a fixed cell, 5 runs (22 atoms, 360 k-points, spin-polarised): from 43 s (2 steps) to 88 s (5 steps) on 16 vCPUs (AMD EPYC), summing to 5.0 min."]}}